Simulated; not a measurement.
{"formula": "Mn2Pd6Pt", "space_group": "C2/m", "property": "electric field gradients and quadrupole couplings", "method": {"name": "r²SCAN", "program": "our DFT code", "known_error": "These runs use our DFT code's usual PAW data, as the ground state did."}, "notes": ["The gradients are for atoms at rest. Vzz is the tensor's principal value of largest size. A coupling is the size of eQVzz/h, for the isotope's tabulated quadrupole moment Q (Stone, IAEA, INDC(NDS)-0833, 2021). A site's number counts its element's sites in the structure's order.", "Spin–orbit coupling is left out, which can move the gradients at and beside Pt. In our tests it moved some heavy elements' by next to nothing, and Bi's in Bi₂Se₃ by over half.", "We haven't compared a gradient at Pt with measurement, so the known error doesn't cover it.", "The gradients are those of the magnetic state, whose order, uneven filling of the orbitals or slight distortion can give a site a gradient or an asymmetry that the structure's symmetry forbids. Where it makes a site's atoms differ, the largest is given. An NQR line leaves out the hyperfine field of that order, which would split it.", "The remaining notes are on the crystal's structure and ground state.", "r²SCAN can give a metal moments that are too large, or that the real one lacks, and can choose the wrong order."], "caution": "Some of these results are doubtful; see the notes after them.", "values": {"sites": {"Mn": {"Vzz_1e21_V_per_m2": -0.99, "asymmetry": 0.78, "isotope": "55Mn", "quadrupole_coupling_size_MHz": 7.91, "highest_NQR_line_MHz": 2.17}, "Pd1": {"Vzz_1e21_V_per_m2": 0.89, "asymmetry": 0.5, "isotope": "105Pd", "quadrupole_coupling_size_MHz": 14.2, "highest_NQR_line_MHz": 4.07}, "Pd2": {"Vzz_1e21_V_per_m2": -1.15, "asymmetry": 0.23, "isotope": "105Pd", "quadrupole_coupling_size_MHz": 18.3, "highest_NQR_line_MHz": 5.44}, "Pd3": {"Vzz_1e21_V_per_m2": 2.07, "asymmetry": 0.23, "isotope": "105Pd", "quadrupole_coupling_size_MHz": 33.0, "highest_NQR_line_MHz": 9.81}, "Pt": {"Vzz_1e21_V_per_m2": -6.04, "asymmetry": 0.88, "Vzz_axis": "at 45° to its shortest bond (to Pd)"}}}, "structure": {"cell": {"a": 11.748, "b": 3.848, "c": 6.246, "beta": 108.34}, "sites": [["Mn", "4i", 0.443, 0, 0.6714], ["Pd", "4i", 0.1074, 0, 0.6633], ["Pd", "4i", 0.2207, 0, 0.3359], ["Pd", "4i", 0.3333, 0, 0.9982], ["Pt", "2a", 0, 0, 0]], "relaxed_in": "r²SCAN", "starting_structure": "a calculated one from the Alexandria database"}, "ground_state": {"method": "r²SCAN", "program": "our DFT code", "energy_above_hull_meV_per_atom": 12, "magnetic_order": "antiferromagnetic"}, "notes_on_the_results": {"notes": ["By Löwdin's projections in our DFT code, Pt's d orbitals hold 9.10 electrons, and dxy + dx²−y² − (dxz + dyz)/2 − dz² is +0.06, with z along the axis of Vzz. These counts move charge from anions to cations, so they compare only between sites with like neighbours, and to about 0.03 electron. A positive imbalance makes Vzz more positive, but uneven p orbitals, which aren't counted, often outweigh it.", "The gradient at Pd1, Pd2, Pd3 and Pt is what is left of large parts that cancel. In our repeats of gradients over 0.3 × 10²¹ V/m² that passed our other checks, our DFT code's and VASP's sizes differed by over a quarter at 3 of 36 sites of Pd.", "At Mn, Pd1, Pd2 and Pd3, a coarser mesh of k-points may change the gradient by up to a quarter, or by 0.04 × 10²¹ V/m² where it is small.", "Where the asymmetry is near 1, Vzz's sign and axis say little."]}, "run_times": {"this_property": ["Our DFT code, r²SCAN single point with electric field gradients (18 atoms, 800 k-points, spin-polarised): 4.9 min on 16 vCPUs (Intel Xeon).", "Our DFT code, r²SCAN single point with electric field gradients on a coarser k-mesh as a check (18 atoms, 432 k-points, spin-polarised): 2.1 min on 16 vCPUs (Intel Xeon).", "Our DFT code, r²SCAN single point (18 atoms, 432 k-points, spin-polarised): 84 s on 16 vCPUs (AMD EPYC).", "Together these used 2.2 vCPU-hours."]}}